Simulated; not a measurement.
{"series": "Ions by the loss of NH2 from GeCl(NH2)ₙ, in the gas", "what_changes": "the number of NH2 ligands, n", "about": "These values are gathered from the members' own records, and the series may have further members that aren't given here. A pair of members is compared in the methods that have both. The methods disagree on it if two put it in opposite orders, each by more than any stated margin, and it's otherwise too close to tell if one is within that margin. Signs are counted likewise. A percentage is null where the mean size is within the margin. Agreement between methods doesn't show that they're right.", "quantities": [{"quantity": "the threshold at 0 K of dissociative attachment, with the electron on what is lost, in eV", "methods_and_checks": ["A threshold is the least energy that an electron has to bring for the parts at rest, with no barrier or resonance calculated, and a negative one means that the step gives out energy. Single points in PySCF, in a triple-zeta basis with diffuse functions (quadruple zeta for CCSD(T)), on ωB97X-D3(BJ) structures, with a shared spin–orbit shift and, unless the value is vertical, zero-point energy. A member may never have been made. Each ion has the lowest form that any start reached. Other isomers weren't searched for, and may lie lower. Thresholds of attachment aren't checked against measurements."], "members": [{"member": "e⁻ + GeCl(NH2) → GeCl + NH2⁻", "ωB97M-V": 3.08, "PBE0-D3(BJ)": 3.14, "r²SCAN-D4": 3.11, "B2GP-PLYP-D3(BJ)": 3.12, "CCSD(T)": 3.06}, {"member": "e⁻ + GeCl(NH2)2 → GeCl(NH2) + NH2⁻", "ωB97M-V": 0.71, "PBE0-D3(BJ)": 0.93, "r²SCAN-D4": 0.93, "B2GP-PLYP-D3(BJ)": 0.78, "CCSD(T)": 0.71}, {"member": "e⁻ + GeCl(NH2)3 → GeCl(NH2)2 + NH2⁻", "ωB97M-V": 3.02, "PBE0-D3(BJ)": 3.02, "r²SCAN-D4": 2.88, "B2GP-PLYP-D3(BJ)": 3.04, "CCSD(T)": 3.06}], "agreement": {"margin": 0.05, "all methods": {"on_each_member's_sign": {"agree": 3, "disagree": 0}, "on_each_pair's_order": {"agree": 2, "disagree": 0, "too_close_to_tell": 1}}, "PBE0-D3(BJ) against ωB97M-V": {"on_each_member's_sign": {"agree": 3, "disagree": 0}, "on_each_pair's_order": {"agree": 3, "disagree": 0}, "mean_difference": 0.0933, "mean_absolute_difference_as_percent_of_the_mean_size": 4.1, "mean_absolute_difference_in_changes_between_members_as_percent_of_their_mean_size": 9.3}, "r²SCAN-D4 against ωB97M-V": {"on_each_member's_sign": {"agree": 3, "disagree": 0}, "on_each_pair's_order": {"agree": 3, "disagree": 0}, "mean_difference": 0.0367, "mean_absolute_difference_as_percent_of_the_mean_size": 5.7, "mean_absolute_difference_in_changes_between_members_as_percent_of_their_mean_size": 15.2}, "B2GP-PLYP-D3(BJ) against ωB97M-V": {"on_each_member's_sign": {"agree": 3, "disagree": 0}, "on_each_pair's_order": {"agree": 3, "disagree": 0}, "mean_difference": 0.0433, "mean_absolute_difference_as_percent_of_the_mean_size": 1.9, "mean_absolute_difference_in_changes_between_members_as_percent_of_their_mean_size": 2.1}, "CCSD(T) against ωB97M-V": {"on_each_member's_sign": {"agree": 3, "disagree": 0}, "on_each_pair's_order": {"agree": 2, "disagree": 0, "too_close_to_tell": 1}, "mean_difference": 0.00667, "mean_absolute_difference_as_percent_of_the_mean_size": 0.9, "mean_absolute_difference_in_changes_between_members_as_percent_of_their_mean_size": 2.5}}}, {"quantity": "the threshold at 0 K of dissociative ionisation, in eV", "methods_and_checks": ["A threshold is the least energy that an electron has to bring for the parts at rest, with no barrier or resonance calculated, and a negative one means that the step gives out energy. Single points in PySCF, in a triple-zeta basis with diffuse functions (quadruple zeta for CCSD(T)), on ωB97X-D3(BJ) structures, with a shared spin–orbit shift and, unless the value is vertical, zero-point energy. A member may never have been made. Each ion has the lowest form that any start reached. Other isomers weren't searched for, and may lie lower. The check that follows covers only the members that are marked as within it. On 16 measured thresholds of dissociative ionisation (of halomethanes, three hydrides and three carbonyls), ωB97M-V is off by a mean of 0.25 eV (2.1%), which passes the limit of 3% that was set beforehand, as do its trends."], "members": [{"member": "e⁻ + GeCl(NH2) → GeCl⁺ + NH2 + 2 e⁻", "ωB97M-V": 11.06, "PBE0-D3(BJ)": 11.1, "r²SCAN-D4": 11.12, "B2GP-PLYP-D3(BJ)": 11.1, "CCSD(T)": 11.16}, {"member": "e⁻ + GeCl(NH2)2 → GeCl(NH2)⁺ + NH2 + 2 e⁻", "ωB97M-V": 10.89, "PBE0-D3(BJ)": 10.88, "r²SCAN-D4": 10.84, "B2GP-PLYP-D3(BJ)": 10.89, "CCSD(T)": 10.97}, {"member": "e⁻ + GeCl(NH2)3 → GeCl(NH2)2⁺ + NH2 + 2 e⁻", "ωB97M-V": 10.51, "PBE0-D3(BJ)": 10.43, "r²SCAN-D4": 10.38, "B2GP-PLYP-D3(BJ)": 10.48, "CCSD(T)": 10.57}], "agreement": {"margin": 0.05, "all methods": {"on_each_member's_sign": {"agree": 3, "disagree": 0}, "on_each_pair's_order": {"agree": 3, "disagree": 0}}, "PBE0-D3(BJ) against ωB97M-V": {"on_each_member's_sign": {"agree": 3, "disagree": 0}, "on_each_pair's_order": {"agree": 3, "disagree": 0}, "mean_difference": -0.0167, "mean_absolute_difference_as_percent_of_the_mean_size": 0.4, "mean_absolute_difference_in_changes_between_members_as_percent_of_their_mean_size": 21.8}, "r²SCAN-D4 against ωB97M-V": {"on_each_member's_sign": {"agree": 3, "disagree": 0}, "on_each_pair's_order": {"agree": 3, "disagree": 0}, "mean_difference": -0.04, "mean_absolute_difference_as_percent_of_the_mean_size": 0.7, "mean_absolute_difference_in_changes_between_members_as_percent_of_their_mean_size": 34.5}, "B2GP-PLYP-D3(BJ) against ωB97M-V": {"on_each_member's_sign": {"agree": 3, "disagree": 0}, "on_each_pair's_order": {"agree": 3, "disagree": 0}, "mean_difference": 0.00333, "mean_absolute_difference_as_percent_of_the_mean_size": 0.2, "mean_absolute_difference_in_changes_between_members_as_percent_of_their_mean_size": 12.7}, "CCSD(T) against ωB97M-V": {"on_each_member's_sign": {"agree": 3, "disagree": 0}, "on_each_pair's_order": {"agree": 3, "disagree": 0}, "mean_difference": 0.08, "mean_absolute_difference_as_percent_of_the_mean_size": 0.7, "mean_absolute_difference_in_changes_between_members_as_percent_of_their_mean_size": 7.3}}}, {"quantity": "the threshold at 0 K of dissociative attachment, with the electron on what remains, in eV", "methods_and_checks": ["A threshold is the least energy that an electron has to bring for the parts at rest, with no barrier or resonance calculated, and a negative one means that the step gives out energy. Single points in PySCF, in a triple-zeta basis with diffuse functions (quadruple zeta for CCSD(T)), on ωB97X-D3(BJ) structures, with a shared spin–orbit shift and, unless the value is vertical, zero-point energy. A member may never have been made. Each ion has the lowest form that any start reached. Other isomers weren't searched for, and may lie lower. Thresholds of attachment aren't checked against measurements."], "members": [{"member": "e⁻ + GeCl(NH2) → GeCl⁻ + NH2", "ωB97M-V": 2.53, "PBE0-D3(BJ)": 2.35, "r²SCAN-D4": 2.25, "B2GP-PLYP-D3(BJ)": 2.52, "CCSD(T)": 2.49}, {"member": "e⁻ + GeCl(NH2)2 → GeCl(NH2)⁻ + NH2", "ωB97M-V": 0.88, "PBE0-D3(BJ)": 0.9, "r²SCAN-D4": 0.86, "B2GP-PLYP-D3(BJ)": 0.94, "CCSD(T)": 0.92}, {"member": "e⁻ + GeCl(NH2)3 → GeCl(NH2)2⁻ + NH2", "ωB97M-V": 1.2, "PBE0-D3(BJ)": 1.25, "r²SCAN-D4": 1.11, "B2GP-PLYP-D3(BJ)": 1.29, "CCSD(T)": 1.31}], "agreement": {"margin": 0.05, "all methods": {"on_each_member's_sign": {"agree": 3, "disagree": 0}, "on_each_pair's_order": {"agree": 3, "disagree": 0}}, "PBE0-D3(BJ) against ωB97M-V": {"on_each_member's_sign": {"agree": 3, "disagree": 0}, "on_each_pair's_order": {"agree": 3, "disagree": 0}, "mean_difference": -0.0367, "mean_absolute_difference_as_percent_of_the_mean_size": 5.4, "mean_absolute_difference_in_changes_between_members_as_percent_of_their_mean_size": 13.9}, "r²SCAN-D4 against ωB97M-V": {"on_each_member's_sign": {"agree": 3, "disagree": 0}, "on_each_pair's_order": {"agree": 3, "disagree": 0}, "mean_difference": -0.13, "mean_absolute_difference_as_percent_of_the_mean_size": 8.5, "mean_absolute_difference_in_changes_between_members_as_percent_of_their_mean_size": 15.8}, "B2GP-PLYP-D3(BJ) against ωB97M-V": {"on_each_member's_sign": {"agree": 3, "disagree": 0}, "on_each_pair's_order": {"agree": 3, "disagree": 0}, "mean_difference": 0.0467, "mean_absolute_difference_as_percent_of_the_mean_size": 3.5, "mean_absolute_difference_in_changes_between_members_as_percent_of_their_mean_size": 6.1}, "CCSD(T) against ωB97M-V": {"on_each_member's_sign": {"agree": 3, "disagree": 0}, "on_each_pair's_order": {"agree": 3, "disagree": 0}, "mean_difference": 0.0367, "mean_absolute_difference_as_percent_of_the_mean_size": 4.1, "mean_absolute_difference_in_changes_between_members_as_percent_of_their_mean_size": 9.1}}}]}